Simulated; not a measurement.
{"formula": "ZrTiN2", "space_group": "P4/mmm", "property": "orbital make-up of the electronic states", "method": {"name": "r²SCAN, with Löwdin's projections of the states", "program": "our DFT code", "known_error": "In our tests on 61 crystals, our DFT code and VASP agreed within 0.05 eV on a centre and 1 point on a share nine times in ten, but another choice of orbitals often changes a share by 10 to 60% of itself, and typically moves a centre by 0.1 eV, or by 0.3 for an early metal's d and 0.7 for a metal's p."}, "notes": ["Our DFT code projects the states on free atoms' orbitals, made orthogonal by Löwdin's method, and our own script averages over energy, so counts and shares are approximate.", "A shell's centre is the mean energy of the middle 80% of its filled states, over all its element's atoms, and its marks are the means around their 10% and 90% points. Its count includes its share of the bonds, so a formally empty shell has one too.", "What a shell has below the lowest energy that is counted, as in the 2s bands of N, O and F, is left out, so its count can be short.", "Energies are from the Fermi level, and states are counted down to −12 eV. A shell may have gaps between its marks, so its centre is a mean and needn't be a level. Weight in a distant band can pull a mark far out, and the centre too.", "Densities of states are of both spins, and are converged to about 5%, except beside narrow peaks and in dips. Those at the Fermi level are averaged over about 0.1 eV, so beside a steep edge they take in its tail.", "The rest of the states lies in shells that aren't named, such as most elements' outer s, or in no orbital, as between the atoms. Most metals' empty p shells aren't projected on, so their neighbours' counts and shares take in part of that weight."], "caution": "The crystal's structure or ground state is in some doubt; see the notes after the results.", "values": {"filled_shells": {"Zr 4d": {"electrons_per_atom": 2.4, "centre_eV": -4.7, "lower_mark_eV": -7.0, "upper_mark_eV": -0.7}, "Ti 3d": {"electrons_per_atom": 2.5, "centre_eV": -3.41, "lower_mark_eV": -6.2, "upper_mark_eV": -0.3}, "N 2p": {"electrons_per_atom": 4.2, "centre_eV": -5.28, "lower_mark_eV": -6.8, "upper_mark_eV": -3.6}}, "states_at_the_fermi_level_per_eV_per_atom": 0.41, "mean_states_per_eV_per_atom_in_ranges_from_the_fermi_level": {"−1.5 to 0 eV": 0.27, "−0.3 to 0 eV": 0.39, "0 to 0.3 eV": 0.46, "0 to 1.5 eV": 0.68}, "shares_at_the_fermi_level_percent": {"Ti 3d": 61, "Zr 4d": 23, "N 2p": 14, "the rest": 2}, "states_at_the_fermi_level_per_eV_per_atom_of_its_element": {"Zr 4d": 0.37, "Ti 3d": 1.01, "N 2p": 0.11}}, "structure": {"cell": {"a": 3.141, "c": 4.427}, "sites": [["Zr", "1a", 0, 0, 0], ["Ti", "1d", 0.5, 0.5, 0.5], ["N", "1b", 0, 0, 0.5], ["N", "1c", 0.5, 0.5, 0]], "relaxed_in": "r²SCAN", "starting_structure": "an ordered model of a disordered alloy, made by putting other elements into a structure from the Materials Project or the Crystallography Open Database and relaxing it with the learned potential PET-OMat"}, "ground_state": {"method": "r²SCAN", "program": "our DFT code", "energy_above_hull_meV_per_atom": 87, "magnetic_order": "none"}, "notes_on_the_results": {"notes": ["Within 1.5 eV of the Fermi level the density of states, per eV and atom and averaged over about 0.1 eV, is highest (0.86) at +1.45 eV. Within 1.5 eV of the Fermi level it is lowest (0.14) at the lower end of that range.", "The remaining notes are on the crystal's structure and ground state.", "Another structure of this formula, one from the Materials Project in space group R-3m, lies 27 meV per atom below the crystal."]}, "run_times": {"this_property": ["Our DFT code, r²SCAN single point with density of states (4 atoms, 968 k-points, 6,615-point k-mesh for the density of states): 10 s on 4 vCPUs (AMD EPYC)."]}}